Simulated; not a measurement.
{"material": "amorphous Sb₄₃Si₁₉Se₂₈Te₁₀", "family": "selector and phase-change alloys", "design": {"base": "Sb", "second": "Te", "second_percent": 10, "third": "Se", "third_percent": 28, "fourth": "Si", "fourth_percent": 19}, "nominal_atomic_percent": {"Sb": 43.0, "Se": 28.0, "Si": 19.0, "Te": 10.0}, "method": "A learned potential (a NEP) cooled 6 melts of about 100 atoms (starting temperature 1200 K) at 0.7 K/ps, under 0.3 GPa, and another, PET-MAD, annealed them. r²SCAN+rVV10 then relaxed each glass's atoms and volume at 0 K. The melts were cooled under a load, which was chosen to bring six trial glasses near their measured densities. So fast a quench leaves more disorder than a real glass has, and the composition may really crystallise or unmix. VASP then calculated the cells in r²SCAN+rVV10 at one k-point, without spin. A cell counts as relaxed if no force is over 0.15 eV/Å. A learned potential proposes how the ions follow a strain or a field, and directions in which it slides are pinned. That can leave one cell's modulus a fifth too high. The moduli are Voigt's averages, an upper bound. Neighbours are counted within 0.4 Å of the sum of their covalent radii but not across four-membered rings, and their means are over the atoms. The mean bond length averages each kind of bond's median. The formation energy is from the elements' crystals and molecules, whose runs had their own cutoff and k-meshes, with no correction. The electrons' responses are plain r²SCAN's. The spectrum is of independent electrons on a finer mesh, with the empty bands raised by HSE06's shift. Tauc's line is fitted where α is 100,000 to 400,000 per cm. The index is at 1550 nm, from that spectrum alone. The index leaves out the defects' absorption, below the Tauc gap or under 0.25 eV in r²SCAN. A nearly gapless cell's index can be a fifth from the others'.", "check_against_measurements": {"summary": "Against measurements on chalcogenide films and glasses, this method's mean error, and its root-mean-square error in a change, were: density 3% low and 4% (32 cases, and 1 with no value); Young's modulus 14% low and 20% (32 cases); index 7% high and 11% (18 cases); dielectric constant κ 4% high and 24% (8 cases, and 2 with no value); Tauc gap 22% low and 29% (27 cases). Over amorphous materials of all sorts, they were 1% high and 2% for 50 bond lengths, and 1% high and 13% for 53 coordination numbers. Between like materials the Tauc gap did no better than predicting no change. There were too few cases to judge dielectric constant κ. No formation energy or thermal conductivity was compared.", "properties": {"density": {"bar": "met", "least_change_taken_as_resolved": "10%"}, "Young's modulus": {"bar": "missed, with an error in a change of 20%, against a bar of 13% and 44% for predicting no change", "least_change_taken_as_resolved": "22%"}, "refractive index": {"bar": "missed, with an error in a change of 11%, against a bar of 3.5% and 22% for predicting no change", "least_change_taken_as_resolved": "13%"}, "mean bond length": {"bar": "missed, with an error in a change of 2.7% among films, against a bar of 2% and 22% for predicting no change", "least_change_taken_as_resolved": "4%"}, "mean coordination number": {"bar": "missed, with an error in a change of 13% (15% among films), against a bar of 10% and 69% for predicting no change", "least_change_taken_as_resolved": "17%"}}, "failed": {"Tauc gap, between like materials": "an error in a change of 29%, against a bar of 9% and 24% for predicting no change"}}, "remarks": ["Tauc's line is fitted to the cells' mean r²SCAN spectrum of independent electrons, raised by that much, where α is 100,000 to 400,000 cm⁻¹."], "caution": "Some of these results are doubtful; see the notes after them.", "density_g_per_cm3": {"mean": 4.927, "standard_error": 0.016, "cells": 6}, "youngs_modulus_gpa": {"mean": 25.009, "standard_error": 1.03, "cells": 6}, "refractive_index": {"mean": 4.191, "standard_error": 0.092, "cells": 4}, "static_dielectric_constant": {"mean": 20.853, "standard_error": 1.933, "cells": 2}, "tauc_gap_ev": {"mean": 0.675, "standard_error": 0.038, "cells": 4}, "mean_coordination": {"mean": 2.867, "standard_error": 0.008, "cells": 6}, "mean_bond_length_angstrom": {"mean": 2.633, "standard_error": 0.003, "cells": 6}, "formation_energy_ev_per_atom": {"mean": -0.07, "standard_error": 0.003, "cells": 6}, "reuss_lower_bound_on_youngs_modulus_gpa": 23.624, "neighbours": {"Sb": {"Sb": {"number": 2.147, "median_distance_angstrom": 2.913}, "Se": {"number": 0.341, "median_distance_angstrom": 2.643}, "Si": {"number": 0.306, "median_distance_angstrom": 2.624}, "Te": {"number": 0.326, "median_distance_angstrom": 2.869}}, "Se": {"Sb": {"number": 0.524, "median_distance_angstrom": 2.643}, "Si": {"number": 1.458, "median_distance_angstrom": 2.299}}, "Si": {"Sb": {"number": 0.693, "median_distance_angstrom": 2.624}, "Se": {"number": 2.149, "median_distance_angstrom": 2.299}, "Si": {"number": 0.807, "median_distance_angstrom": 2.366}, "Te": {"number": 0.351, "median_distance_angstrom": 2.536}}, "Te": {"Sb": {"number": 1.4, "median_distance_angstrom": 2.869}, "Si": {"number": 0.667, "median_distance_angstrom": 2.536}, "Te": {"number": 0.033, "median_distance_angstrom": 2.804}}}, "spectrum": {"note": "Near and below the gap it includes the defect states that so fast a quench leaves.", "photon_energy_ev": [0.2, 0.7, 1.2, 1.7, 2.2, 2.7, 3.2, 3.7], "epsilon_2": [0.0, 2.568, 6.027, 10.293, 13.124, 14.1, 14.448, 13.353]}, "notes_on_the_results": {"remarks": ["Cell 1 gave no response to a field. Its Born charges missed their sum rule by over 0.1 e an atom, as a stalled run's can, and it is left out.", "Cell 3 gave no response to a field. Its Born charges missed their sum rule by over 0.1 e an atom, as a stalled run's can, and it is left out.", "Cell 4's response to a field is kept, but is doubtful. Its gap in r²SCAN is under 0.25 eV on the spectrum's finer mesh, and defect levels often inflate such a cell's ε∞, which here is 13.6.", "Where a cell's gap on that mesh is over 0.25 eV, ε∞ is 15.0.", "HSE06's highest filled and lowest empty levels at Γ, which may be a defect's, lie 0.55, 0.71, 0.80, 0.62 eV apart in the cells. It puts the six levels on each side of the gap 0.28 eV further apart, on average, than r²SCAN does.", "The cells' own indices are 4.243, 4.062, 4.421, 4.027, and those cells' mean density is 4.930 g/cm³.", "These cells' mean spectrum absorbs at the index's wavelength (α is about 30,000 cm⁻¹), so that figure is the real part."]}, "run_times": ["melt and quench on a learned NEP in LAMMPS, and an anneal on PET-MAD-S 1.6, 6 runs (99 to 101 atoms): 1,061 to 1,288 s each on 4 vCPUs (AMD EPYC).", "r²SCAN+rVV10 relaxation in VASP, 6 runs (99 to 101 atoms): 579 to 1,479 s each on 16 vCPUs (AMD EPYC, Intel Xeon).", "r²SCAN response to a field in VASP, 4 runs (99 to 101 atoms): 3,644 to 6,607 s each on 16 vCPUs (AMD EPYC).", "r²SCAN+rVV10 elastic constants in VASP, 6 runs (99 to 101 atoms): 654 to 2,455 s each on 16 vCPUs (AMD EPYC, Intel Xeon).", "HSE06 levels in VASP, 4 runs (99 to 101 atoms): 135 to 248 s each on 16 vCPUs (AMD EPYC, Intel Xeon).", "r²SCAN optical spectrum in VASP, 4 runs (99 to 101 atoms): 626 to 1,082 s each on 16 vCPUs (AMD EPYC, Intel Xeon).", "r²SCAN+rVV10 force constants in VASP, 2 runs (101 atoms): 596 to 640 s each on 16 vCPUs (AMD EPYC, Intel Xeon)."]}